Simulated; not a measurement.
{"material": "amorphous Hf₀.₉Ti₀.₁O₂ on SiGe", "family": "amorphous insulators on silicon, germanium and other cubic channels", "design": {"channel": "SiGe", "host": "Hf", "guest": "Ti", "share": 0.1, "nitrogen": 0}, "what": "one periodic stack of amorphous Hf₀.₉Ti₀.₁O₂ and SiGe(001), with two interfaces", "formula": "Hf35Ti4Ge44O94Si44", "method": "A stack is periodic, with two abrupt interfaces on SiGe(001), and has no native oxide, interlayer, hydrogen or fixed charge. The insulator has just enough extra anions to take the electrons of the faces' cut bonds. The channel is an unstrained, ordered cell of eight atoms, and not a random alloy. The insulator was melted and quenched between the faces by the learned potential PET-MAD, with every mass set to 25 u, under restraints that keep the channel whole, its back bonds free of anions, the anions apart and the film unpolarised. Then r²SCAN relaxed it for up to about eight steps at one k-point, with the channel's inner planes held, and lined up the two sides by the potentials at their atoms. The insulator's edges are medians over 6 cells of the glass alone, which PET-MAD quenched and r²SCAN relaxed. They are from PBE0 with 1/ε∞ of exact exchange, in one snapshot of PET-MAD's zero-point and 300 K vibrations. The channel's edges are HSE06's at r²SCAN's lattice, with the valence edge raised as spin–orbit coupling raises r²SCAN's. The code is our DFT code, but for the channel's lattice and spin–orbit shift and the glass's ε∞, which are VASP's.", "check_against_measurements": {"summary": "This method failed its check, against internal photoemission from one group on 12 channels and photoemission from seven groups on silicon. Between channels, a change in the insulator's conduction edge over the channel's valence edge was 0.68 eV off (root mean square), where 0.5 was allowed and predicting no change gives 0.70. A change of insulator was 0.69 eV off for electrons, against 0.64, and 0.87 for holes, against 0.92. Without silica, both were about twice as far off as predicting no change. Against internal photoemission, the conduction edges of insulators other than silica lay 0.5 eV too low on silicon, on average, and 0.5 eV too high on germanium. Barriers for holes were 0.7 eV too high on average, and Al₂O₃'s and HfO₂'s on silicon 0.9 to 2.3 eV too high. Nine of the alloy channels weren't compared, SiGe among them. The channel's gap, which the barrier for electrons subtracts, is unchecked, as are the density, the permittivity and the bonds.", "properties": {}}, "caveats": ["The potential feels no long-range field, and it sets where the ions near the interface end up, and so the interface's dipole. Melting eight pairs again in r²SCAN moved their mean barriers by up to 0.7 eV, and the standard errors leave that out.", "A stack has a gap if r²SCAN gives it over 0.3 eV at its one k-point. The others are averaged in, and the mean is unsound if they are the majority.", "By our own rule, a cell is partly crystallised if its cations' strongest Bragg peak is over half a perfect crystal's. Glassy ones have 0.15 to 0.4 of it, and some lie between.", "The hybrid's gaps of these glasses can miss those of real films by about 2 eV either way. Silica's is 9.9 eV against a measured 8.9 (Afanas'ev and Stesmans, 2000)."], "this_stack": {"electron_barrier_ev": 1.924, "hole_barrier_ev": 3.02, "r2scan_gap_at_one_k_point_ev": 1.017}, "mean_of_all_stacks": {"electron_barrier_ev": 1.867, "hole_barrier_ev": 3.077, "percent_with_a_gap": 100.0}, "partly_crystallised": false, "strongest_bragg_peak_of_the_cations": 0.295, "mean_atom_of_the_channel_faces": {"bonds_to_insulator_anions": 2.062, "bonds_to_insulator_cations": 0.0, "bonds_along_the_face": 0.0, "share_with_under_four_bonds": 0.0}, "largest_force_left_ev_angstrom": 0.071, "quench_ps": 13.8, "structure_from_learned_potential": {"lattice_angstrom": [[11.106, 0.0, 0.0], [0.0, 11.106, 0.0], [0.0, 0.0, 30.79]], "sites_fractional": [["Si", 0.9696, 0.9834, 0.4479], ["Ge", 0.2527, 0.2544, 0.459], ["Si", 0.0265, 0.5063, 0.4503], ["Ge", 0.2119, 0.7335, 0.4487], ["Si", 0.5353, 0.9958, 0.4573], ["Ge", 0.7233, 0.2229, 0.4477], ["Si", 0.4514, 0.4802, 0.4603], ["Ge", 0.7703, 0.7706, 0.4488], ["Si", 0.1249, 0.369, 0.4048], ["Ge", 0.3798, 0.1059, 0.4147], ["Si", 0.1063, 0.8747, 0.4039], ["Ge", 0.3724, 0.6242, 0.4089], ["Si", 0.6057, 0.3816, 0.413], ["Ge", 0.8703, 0.1206, 0.4011], ["Si", 0.6238, 0.8735, 0.4035], ["Ge", 0.8814, 0.6168, 0.4082], ["Si", 0.001, 0.2477, 0.3604], ["Ge", 0.2451, 0.999, 0.3636], ["Si", 0.9961, 0.7437, 0.3599], ["Ge", 0.2486, 0.4995, 0.3609], ["Si", 0.4964, 0.2462, 0.3654], ["Ge", 0.7426, 0.9972, 0.3577], ["Si", 0.4995, 0.7456, 0.3621], ["Ge", 0.7408, 0.4972, 0.3647], ["Si", 0.1223, 0.125, 0.3156], ["Ge", 0.3778, 0.375, 0.3156], ["Si", 0.1223, 0.625, 0.3156], ["Ge", 0.3778, 0.875, 0.3156], ["Si", 0.6223, 0.125, 0.3156], ["Ge", 0.8778, 0.375, 0.3156], ["Si", 0.6223, 0.625, 0.3156], ["Ge", 0.8778, 0.875, 0.3156], ["Si", 0.0027, 0.0, 0.2705], ["Ge", 0.2472, 0.25, 0.2705], ["Si", 0.0027, 0.5, 0.2705], ["Ge", 0.2472, 0.75, 0.2705], ["Si", 0.5027, 0.0, 0.2705], ["Ge", 0.7472, 0.25, 0.2705], ["Si", 0.5027, 0.5, 0.2705], ["Ge", 0.7472, 0.75, 0.2705], ["Si", 0.1223, 0.375, 0.2254], ["Ge", 0.3778, 0.125, 0.2254], ["Si", 0.1223, 0.875, 0.2254], ["Ge", 0.3778, 0.625, 0.2254], ["Si", 0.6223, 0.375, 0.2254], ["Ge", 0.8778, 0.125, 0.2254], ["Si", 0.6223, 0.875, 0.2254], ["Ge", 0.8778, 0.625, 0.2254], ["Si", 0.0027, 0.25, 0.1804], ["Ge", 0.2472, 0.0, 0.1804], ["Si", 0.0027, 0.75, 0.1804], ["Ge", 0.2472, 0.5, 0.1804], ["Si", 0.5027, 0.25, 0.1804], ["Ge", 0.7472, 0.0, 0.1804], ["Si", 0.5027, 0.75, 0.1804], ["Ge", 0.7472, 0.5, 0.1804], ["Si", 0.1223, 0.125, 0.1353], ["Ge", 0.3778, 0.375, 0.1353], ["Si", 0.1223, 0.625, 0.1353], ["Ge", 0.3778, 0.875, 0.1353], ["Si", 0.6223, 0.125, 0.1353], ["Ge", 0.8778, 0.375, 0.1353], ["Si", 0.6223, 0.625, 0.1353], ["Ge", 0.8778, 0.875, 0.1353], ["Si", 0.0042, 0.9985, 0.0907], ["Ge", 0.2565, 0.2449, 0.0886], ["Si", 0.0037, 0.5019, 0.0937], ["Ge", 0.2517, 0.7471, 0.0908], ["Si", 0.5117, 0.9952, 0.0847], ["Ge", 0.7441, 0.2507, 0.0924], ["Si", 0.5035, 0.5017, 0.0878], ["Ge", 0.7448, 0.7513, 0.0854], ["Si", 0.1308, 0.3854, 0.0518], ["Ge", 0.3978, 0.1319, 0.0384], ["Si", 0.1197, 0.8673, 0.0464], ["Ge", 0.4008, 0.6501, 0.044], ["Si", 0.6292, 0.3713, 0.0435], ["Ge", 0.8825, 0.1337, 0.0509], ["Si", 0.6262, 0.8687, 0.0311], ["Ge", 0.8909, 0.626, 0.0467], ["Si", 0.9992, 0.273, 0.0107], ["Ge", 0.2652, 0.9788, 0.0044], ["Si", 0.0279, 0.7228, 0.9985], ["Ge", 0.2451, 0.5291, 0.0104], ["Si", 0.5529, 0.2353, 0.9896], ["Ge", 0.7686, 0.0263, 0.9956], ["Si", 0.4871, 0.7711, 0.9738], ["Ge", 0.7922, 0.4708, 0.0051], ["Hf", 0.8656, 0.8678, 0.7019], ["Hf", 0.7024, 0.9932, 0.6285], ["O", 0.7476, 0.1692, 0.6184], ["O", 0.166, 0.1081, 0.6142], ["O", 0.3668, 0.8682, 0.976], ["O", 0.222, 0.756, 0.7241], ["O", 0.9521, 0.2377, 0.565], ["O", 0.2875, 0.2553, 0.8084], ["O", 0.1196, 0.6088, 0.4675], ["O", 0.8594, 0.8558, 0.8417], ["O", 0.517, 0.5182, 0.5967], ["O", 0.8011, 0.1887, 0.7905], ["O", 0.7021, 0.859, 0.6766], ["O", 0.2164, 0.0113, 0.9487], ["O", 0.8891, 0.9678, 0.6446], ["O", 0.2593, 0.9077, 0.6619], ["O", 0.3728, 0.9591, 0.792], ["O", 0.8405, 0.4491, 0.6657], ["Hf", 0.2297, 0.6628, 0.8371], ["O", 0.3636, 0.3664, 0.4676], ["Hf", 0.362, 0.9439, 0.9091], ["O", 0.8648, 0.7009, 0.7287], ["Hf", 0.0269, 0.3965, 0.6826], ["O", 0.078, 0.1906, 0.9787], ["Hf", 0.3501, 0.6169, 0.7381], ["O", 0.959, 0.7751, 0.9565], ["O", 0.3393, 0.9747, 0.5755], ["O", 0.1759, 0.0729, 0.7725], ["O", 0.7228, 0.5525, 0.7862], ["O", 0.9203, 0.2412, 0.698], ["Hf", 0.275, 0.8194, 0.5594], ["O", 0.5224, 0.9563, 0.6391], ["Hf", 0.6913, 0.5398, 0.6188], ["O", 0.6704, 0.7022, 0.5953], ["O", 0.1761, 0.5745, 0.7777], ["Hf", 0.0741, 0.9728, 0.6417], ["Hf", 0.7641, 0.2735, 0.5633], ["O", 0.3111, 0.4496, 0.9674], ["O", 0.054, 0.9342, 0.8877], ["Hf", 0.4227, 0.1168, 0.8236], ["O", 0.703, 0.7251, 0.4974], ["O", 0.9799, 0.4183, 0.4881], ["O", 0.2691, 0.0537, 0.8626], ["Hf", 0.2075, 0.2708, 0.5871], ["O", 0.6008, 0.0301, 0.7976], ["O", 0.1415, 0.8139, 0.8044], ["O", 0.5759, 0.5223, 0.8863], ["Hf", 0.7879, 0.9911, 0.8062], ["O", 0.5264, 0.6864, 0.7391], ["O", 0.2605, 0.6468, 0.5921], ["Hf", 0.2731, 0.9597, 0.7294], ["O", 0.0987, 0.6795, 0.8807], ["O", 0.6965, 0.9445, 0.5692], ["O", 0.3356, 0.4053, 0.572], ["O", 0.5163, 0.9126, 0.4987], ["Hf", 0.6111, 0.8043, 0.5436], ["O", 0.0237, 0.0749, 0.4836], ["Hf", 0.7683, 0.5336, 0.7252], ["O", 0.3575, 0.4364, 0.7313], ["O", 0.1342, 0.629, 0.9857], ["Hf", 0.4172, 0.447, 0.9179], ["O", 0.6128, 0.3612, 0.6399], ["Hf", 0.7787, 0.7022, 0.813], ["Ti", 0.4906, 0.3397, 0.5978], ["Hf", 0.9585, 0.7721, 0.8915], ["O", 0.884, 0.4221, 0.8464], ["O", 0.9009, 0.3597, 0.9871], ["O", 0.5654, 0.237, 0.839], ["Hf", 0.3033, 0.2707, 0.7408], ["O", 0.6723, 0.1352, 0.7053], ["O", 0.7523, 0.5238, 0.954], ["Hf", 0.6361, 0.2065, 0.7631], ["O", 0.3764, 0.2215, 0.616], ["O", 0.8179, 0.6497, 0.8769], ["O", 0.6899, 0.3616, 0.7309], ["O", 0.115, 0.573, 0.6845], ["Hf", 0.0086, 0.1432, 0.7491], ["O", 0.3408, 0.7987, 0.874], ["Hf", 0.0145, 0.47, 0.8053], ["O", 0.1282, 0.8307, 0.6025], ["Ti", 0.1937, 0.297, 0.8562], ["O", 0.6608, 0.6114, 0.6793], ["O", 0.3787, 0.6743, 0.6712], ["O", 0.0316, 0.7986, 0.6828], ["O", 0.0506, 0.2056, 0.8846], ["O", 0.3585, 0.5756, 0.8751], ["O", 0.1134, 0.3652, 0.627], ["Hf", 0.514, 0.836, 0.7827], ["O", 0.1815, 0.2551, 0.517], ["Hf", 0.132, 0.9754, 0.8277], ["O", 0.7812, 0.4403, 0.5755], ["O", 0.4525, 0.8882, 0.7205], ["Hf", 0.5387, 0.7682, 0.6803], ["O", 0.325, 0.114, 0.699], ["O", 0.5273, 0.2988, 0.9419], ["O", 0.5879, 0.7442, 0.8404], ["Hf", 0.7491, 0.486, 0.8929], ["O", 0.4589, 0.1956, 0.7628], ["O", 0.6504, 0.1313, 0.9702], ["Ti", 0.4896, 0.6931, 0.885], ["O", 0.622, 0.1106, 0.4674], ["O", 0.0253, 0.2846, 0.8004], ["O", 0.9579, 0.6467, 0.802], ["Hf", 0.9953, 0.244, 0.5058], ["Hf", 0.6346, 0.1743, 0.8935], ["O", 0.7728, 0.0873, 0.8662], ["O", 0.9601, 0.4873, 0.7402], ["Hf", 0.0532, 0.6727, 0.7398], ["Hf", 0.7494, 0.2737, 0.6749], ["O", 0.4559, 0.5467, 0.5069], ["O", 0.8751, 0.8859, 0.4675], ["O", 0.4761, 0.6381, 0.9491], ["O", 0.4885, 0.0564, 0.8863], ["O", 0.7648, 0.3008, 0.8965], ["Ti", 0.3931, 0.5675, 0.5635], ["O", 0.3737, 0.7045, 0.7955], ["O", 0.3173, 0.3143, 0.8914], ["O", 0.7074, 0.8379, 0.7754], ["O", 0.8027, 0.2437, 0.4987], ["O", 0.0869, 0.0254, 0.7034], ["Hf", 0.0431, 0.0745, 0.9309], ["Hf", 0.8919, 0.2329, 0.847], ["O", 0.442, 0.7383, 0.5588], ["O", 0.5231, 0.8347, 0.9244], ["O", 0.974, 0.0637, 0.8152], ["O", 0.5788, 0.2757, 0.5568], ["O", 0.8816, 0.0295, 0.9535], ["O", 0.1302, 0.29, 0.7222], ["Hf", 0.1999, 0.7177, 0.6534], ["Hf", 0.3645, 0.0429, 0.6339], ["O", 0.2365, 0.8046, 0.4987], ["O", 0.8779, 0.9966, 0.7457], ["O", 0.1539, 0.4527, 0.8482]]}, "structure_after_r2scan": {"lattice_angstrom": [[11.106, 0.0, 0.0], [0.0, 11.106, 0.0], [0.0, 0.0, 30.79]], "sites_fractional": [["Si", 0.9683, 0.9863, 0.4469], ["Ge", 0.2523, 0.2611, 0.4563], ["Si", 0.0273, 0.5101, 0.4478], ["Ge", 0.2104, 0.7366, 0.4468], ["Si", 0.5333, 0.0039, 0.4557], ["Ge", 0.7236, 0.2275, 0.4457], ["Si", 0.4535, 0.4823, 0.4569], ["Ge", 0.7669, 0.7759, 0.4519], ["Si", 0.124, 0.3718, 0.403], ["Ge", 0.3749, 0.1094, 0.4151], ["Si", 0.1049, 0.8761, 0.4033], ["Ge", 0.3726, 0.6292, 0.4083], ["Si", 0.6073, 0.3831, 0.4118], ["Ge", 0.8694, 0.1239, 0.4006], ["Si", 0.623, 0.8744, 0.4048], ["Ge", 0.8766, 0.6221, 0.4099], ["Si", 0.0011, 0.2486, 0.3595], ["Ge", 0.2449, 0.9987, 0.3629], ["Si", 0.994, 0.7443, 0.3599], ["Ge", 0.2504, 0.5014, 0.3601], ["Si", 0.4954, 0.2465, 0.365], ["Ge", 0.7423, 0.9961, 0.3578], ["Si", 0.5008, 0.7477, 0.3615], ["Ge", 0.7424, 0.4988, 0.364], ["Si", 0.1223, 0.125, 0.3156], ["Ge", 0.3778, 0.375, 0.3156], ["Si", 0.1223, 0.625, 0.3156], ["Ge", 0.3778, 0.875, 0.3156], ["Si", 0.6223, 0.125, 0.3156], ["Ge", 0.8778, 0.375, 0.3156], ["Si", 0.6223, 0.625, 0.3156], ["Ge", 0.8778, 0.875, 0.3156], ["Si", 0.0027, 0.0, 0.2705], ["Ge", 0.2472, 0.25, 0.2705], ["Si", 0.0027, 0.5, 0.2705], ["Ge", 0.2472, 0.75, 0.2705], ["Si", 0.5027, 0.0, 0.2705], ["Ge", 0.7472, 0.25, 0.2705], ["Si", 0.5027, 0.5, 0.2705], ["Ge", 0.7472, 0.75, 0.2705], ["Si", 0.1223, 0.375, 0.2254], ["Ge", 0.3778, 0.125, 0.2254], ["Si", 0.1223, 0.875, 0.2254], ["Ge", 0.3778, 0.625, 0.2254], ["Si", 0.6223, 0.375, 0.2254], ["Ge", 0.8778, 0.125, 0.2254], ["Si", 0.6223, 0.875, 0.2254], ["Ge", 0.8778, 0.625, 0.2254], ["Si", 0.0027, 0.25, 0.1804], ["Ge", 0.2472, 0.0, 0.1804], ["Si", 0.0027, 0.75, 0.1804], ["Ge", 0.2472, 0.5, 0.1804], ["Si", 0.5027, 0.25, 0.1804], ["Ge", 0.7472, 0.0, 0.1804], ["Si", 0.5027, 0.75, 0.1804], ["Ge", 0.7472, 0.5, 0.1804], ["Si", 0.1223, 0.125, 0.1353], ["Ge", 0.3778, 0.375, 0.1353], ["Si", 0.1223, 0.625, 0.1353], ["Ge", 0.3778, 0.875, 0.1353], ["Si", 0.6223, 0.125, 0.1353], ["Ge", 0.8778, 0.375, 0.1353], ["Si", 0.6223, 0.625, 0.1353], ["Ge", 0.8778, 0.875, 0.1353], ["Si", 0.0035, 0.9986, 0.091], ["Ge", 0.2563, 0.2455, 0.0887], ["Si", 0.0037, 0.5021, 0.0937], ["Ge", 0.2517, 0.7479, 0.0904], ["Si", 0.5107, 0.9962, 0.0841], ["Ge", 0.7443, 0.2504, 0.0927], ["Si", 0.502, 0.5032, 0.088], ["Ge", 0.7444, 0.7517, 0.0858], ["Si", 0.1307, 0.3852, 0.0515], ["Ge", 0.3946, 0.1322, 0.037], ["Si", 0.1188, 0.8688, 0.0458], ["Ge", 0.3971, 0.6474, 0.0424], ["Si", 0.6289, 0.3732, 0.0441], ["Ge", 0.8843, 0.1353, 0.051], ["Si", 0.6271, 0.8686, 0.03], ["Ge", 0.8898, 0.6269, 0.0466], ["Si", 0.998, 0.2751, 0.0108], ["Ge", 0.264, 0.9783, 0.0037], ["Si", 0.0283, 0.7235, 0.9988], ["Ge", 0.242, 0.5272, 0.0092], ["Si", 0.5513, 0.238, 0.9909], ["Ge", 0.77, 0.0287, 0.9963], ["Si", 0.4842, 0.7684, 0.9751], ["Ge", 0.7912, 0.471, 0.0057], ["Hf", 0.8652, 0.873, 0.7011], ["Hf", 0.702, 0.0116, 0.6314], ["O", 0.755, 0.1846, 0.6135], ["O", 0.1676, 0.1128, 0.6125], ["O", 0.3643, 0.8669, 0.9754], ["O", 0.2228, 0.7585, 0.7223], ["O", 0.9564, 0.2551, 0.5623], ["O", 0.2885, 0.2572, 0.8077], ["O", 0.1236, 0.6087, 0.4659], ["O", 0.8597, 0.8588, 0.8418], ["O", 0.5124, 0.5239, 0.592], ["O", 0.7994, 0.1963, 0.7882], ["O", 0.7011, 0.8694, 0.6771], ["O", 0.2161, 0.0135, 0.948], ["O", 0.8883, 0.9772, 0.645], ["O", 0.258, 0.9157, 0.6612], ["O", 0.3828, 0.9704, 0.7891], ["O", 0.8484, 0.4524, 0.6633], ["Hf", 0.2348, 0.673, 0.8356], ["O", 0.3652, 0.3696, 0.4653], ["Hf", 0.3653, 0.9454, 0.909], ["O", 0.8676, 0.7006, 0.7219], ["Hf", 0.0331, 0.4009, 0.6819], ["O", 0.0757, 0.1934, 0.9779], ["Hf", 0.3562, 0.6256, 0.735], ["O", 0.9608, 0.7755, 0.9563], ["O", 0.3414, 0.9739, 0.5752], ["O", 0.1766, 0.0776, 0.7722], ["O", 0.7222, 0.559, 0.7837], ["O", 0.9245, 0.2453, 0.6959], ["Hf", 0.2684, 0.824, 0.5572], ["O", 0.5217, 0.9679, 0.6383], ["Hf", 0.6795, 0.5509, 0.617], ["O", 0.6295, 0.7236, 0.6052], ["O", 0.1728, 0.5836, 0.7783], ["Hf", 0.0735, 0.9797, 0.6413], ["Hf", 0.7683, 0.2932, 0.5601], ["O", 0.3051, 0.4512, 0.9646], ["O", 0.0548, 0.9373, 0.8873], ["Hf", 0.4289, 0.1265, 0.8244], ["O", 0.7026, 0.7415, 0.5033], ["O", 0.9815, 0.4219, 0.4858], ["O", 0.2745, 0.0557, 0.8619], ["Hf", 0.2068, 0.2753, 0.5845], ["O", 0.6089, 0.0391, 0.7935], ["O", 0.1502, 0.8257, 0.8044], ["O", 0.5778, 0.5268, 0.8863], ["Hf", 0.7926, 0.995, 0.8061], ["O", 0.5302, 0.6934, 0.7348], ["O", 0.2583, 0.6532, 0.59], ["Hf", 0.2765, 0.9652, 0.729], ["O", 0.0961, 0.6816, 0.8766], ["O", 0.6943, 0.9548, 0.5725], ["O", 0.3324, 0.4103, 0.5684], ["O", 0.5143, 0.9272, 0.4993], ["Hf", 0.6003, 0.8241, 0.5453], ["O", 0.0236, 0.077, 0.4828], ["Hf", 0.773, 0.5358, 0.7241], ["O", 0.3557, 0.4442, 0.7301], ["O", 0.1327, 0.6289, 0.985], ["Hf", 0.417, 0.4493, 0.9171], ["O", 0.6131, 0.3735, 0.6366], ["Hf", 0.7737, 0.7055, 0.8145], ["Ti", 0.4896, 0.3468, 0.5941], ["Hf", 0.9595, 0.7757, 0.8914], ["O", 0.8838, 0.4289, 0.8462], ["O", 0.8985, 0.3601, 0.9871], ["O", 0.5565, 0.2446, 0.8462], ["Hf", 0.3086, 0.2771, 0.741], ["O", 0.6775, 0.1346, 0.6947], ["O", 0.7517, 0.5253, 0.9544], ["Hf", 0.6435, 0.1958, 0.7544], ["O", 0.3773, 0.2263, 0.6122], ["O", 0.8193, 0.6524, 0.8776], ["O", 0.6961, 0.3594, 0.7266], ["O", 0.1141, 0.5792, 0.6821], ["Hf", 0.0119, 0.1503, 0.7482], ["O", 0.344, 0.8025, 0.873], ["Hf", 0.0143, 0.4786, 0.8052], ["O", 0.1262, 0.8376, 0.6019], ["Ti", 0.1926, 0.2996, 0.8556], ["O", 0.6634, 0.6107, 0.6782], ["O", 0.3788, 0.6805, 0.6682], ["O", 0.0342, 0.81, 0.682], ["O", 0.049, 0.2065, 0.8833], ["O", 0.3609, 0.5794, 0.8735], ["O", 0.1192, 0.3679, 0.6265], ["Hf", 0.5166, 0.8409, 0.7787], ["O", 0.1833, 0.257, 0.5139], ["Hf", 0.1326, 0.9846, 0.828], ["O", 0.7775, 0.4618, 0.573], ["O", 0.4512, 0.8905, 0.7173], ["Hf", 0.5442, 0.7711, 0.6736], ["O", 0.331, 0.1212, 0.6995], ["O", 0.5252, 0.3022, 0.9434], ["O", 0.5879, 0.7473, 0.8393], ["Hf", 0.7499, 0.488, 0.8936], ["O", 0.4702, 0.2141, 0.7638], ["O", 0.6499, 0.1349, 0.9715], ["Ti", 0.4921, 0.6945, 0.885], ["O", 0.6238, 0.1153, 0.4657], ["O", 0.0234, 0.2928, 0.799], ["O", 0.9522, 0.6547, 0.7984], ["Hf", 0.9971, 0.2482, 0.5027], ["Hf", 0.6366, 0.1751, 0.8961], ["O", 0.7728, 0.0931, 0.8644], ["O", 0.9631, 0.4899, 0.7392], ["Hf", 0.0525, 0.6758, 0.7373], ["Hf", 0.7596, 0.2864, 0.6699], ["O", 0.4596, 0.5482, 0.5038], ["O", 0.8743, 0.8903, 0.4677], ["O", 0.4725, 0.6369, 0.9488], ["O", 0.4957, 0.0513, 0.886], ["O", 0.7665, 0.3037, 0.8964], ["Ti", 0.3878, 0.573, 0.5586], ["O", 0.3777, 0.7124, 0.7924], ["O", 0.3166, 0.3163, 0.8905], ["O", 0.7123, 0.841, 0.7748], ["O", 0.8032, 0.2523, 0.4967], ["O", 0.0907, 0.0358, 0.7022], ["Hf", 0.0418, 0.0776, 0.9307], ["Hf", 0.8895, 0.2396, 0.8455], ["O", 0.4335, 0.7417, 0.5527], ["O", 0.5241, 0.8326, 0.9255], ["O", 0.9733, 0.071, 0.8141], ["O", 0.5816, 0.2883, 0.5534], ["O", 0.8782, 0.0319, 0.9523], ["O", 0.1348, 0.2957, 0.722], ["Hf", 0.2001, 0.7251, 0.6517], ["Hf", 0.3626, 0.0491, 0.6327], ["O", 0.2286, 0.8126, 0.4966], ["O", 0.8799, 0.0019, 0.7449], ["O", 0.1531, 0.4529, 0.8478]]}, "definitions": "The barrier for holes is the channel's valence edge less the insulator's, and that for electrons is the insulator's conduction edge less the channel's. By our own rule, the glass's valence edge passes over one filled level for every 20 anions, which in oxides usually puts it 0.2 to 0.7 eV under the highest, and with nitrogen can put it further. Its conduction edge passes over up to as many empty levels that are spread over fewer than ten atoms.", "run_times": ["r²SCAN and HSE06 on the channel's crystal in our DFT code (8 atoms): 40 s on 16 vCPUs (AMD EPYC).", "melt, quench and vibrations of the glass with PET-MAD, 6 runs (99 atoms): 1,401 to 1,451 s each on 4 vCPUs (AMD EPYC).", "r²SCAN relaxation of the glass in our DFT code, 6 runs (99 atoms): 182 to 562 s each on 16 vCPUs (AMD EPYC).", "levels of the glass in our DFT code, once with HSE06 and twice with dielectric-dependent PBE0, 6 runs (99 atoms): 435 to 839 s each on 16 vCPUs (AMD EPYC, Intel Xeon).", "melt and quench of the insulator on the channel with PET-MAD, 10 runs (221 atoms): 618 to 2,094 s each on 16 vCPUs (AMD EPYC, Intel Xeon).", "r²SCAN relaxation of the stack in our DFT code, 10 runs (221 atoms): 302 to 654 s each on 16 vCPUs (Intel Xeon)."]}